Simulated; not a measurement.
{"formula": "Sc2(SeO3)3", "space_group": "P6_3/m", "property": "point defect", "of": {"defect": "interstitial Li"}, "method": {"name": "HSE06 supercell at one k-point, with the atoms held where r²SCAN left them after a search in PBEsol, and corrected for its size", "program": "VASP 6.6.1, with our DFT code for the band gap and the permittivities, and pydefect 0.10.1 for the correction"}, "notes": ["Charges from +1 to −1 were calculated, in a supercell of 84 atoms whose images lie 11.2 Å apart. There, at one mean-value k-point, away from Γ, VASP relaxed five defect structures with PBEsol, and then, with r²SCAN, the best at each charge that the defect held. A relaxation stops, often at its first step in the second functional, once it is predicted to gain under 4 meV more in the first or 8 meV in the second, and that gain is counted. One that runs out of steps may have up to 50 meV left. The size correction (after Kumagai and Oba) uses a static permittivity of 7.5 to 9.1 by axis.", "Only its likeliest places were calculated, so a lower one may have been missed. Only the nearest neighbours are listed, so longer bonds may be left out.", "The remaining notes are on the crystal's structure and ground state.", "The gap in r²SCAN is typically 20 to 30% too narrow, by our tests."], "caution": "Some of these results are doubtful; see the notes after them.", "structure": {"cell": {"a": 8.187, "c": 7.671}, "sites": [["Sc", "4f", "1/3", "2/3", 0.0449], ["Se", "6h", 0.3018, 0.0319, 0.25], ["O", "6h", 0.1275, 0.509, 0.25], ["O", "12i", 0.1678, 0.7489, 0.5783]], "relaxed_in": "r²SCAN", "starting_structure": "a measured one from the Crystallography Open Database"}, "values": {"host_band_gap_eV": 5.71, "stable_charges": [1], "further_charges_may_be_stable": true, "transition_levels": []}, "ground_state": {"method": "r²SCAN", "program": "our DFT code", "energy_above_hull_meV_per_atom": 0, "magnetic_order": "none"}, "notes_on_the_results": {"notes": ["VASP then ran HSE06 on three of the defect's structures and on the perfect cell, with the atoms held. Those are the states that were stable in r²SCAN or might become so, and the hybrid hasn't tested any other charge. The valence-band top is the perfect cell's highest level, moved by r²SCAN's step from its k-point to the true top, and the gap of 5.7 eV is HSE06's by our DFT code.", "The study in r²SCAN has these doubts. A charge more negative than 0 would be unusual for this defect, and isn't counted. Whether a charge more negative than +1 is stable isn't known, since that turns on an energy that this method can't give. The hybrid ran only on its structures, so a level beside a charge of −1 isn't settled here either.", "As the Fermi level rises through the gap, the defect's charge seems to go from +1 to −1. (+1/−1) isn't settled, and came out 4.28 eV above the valence-band top and 1.43 eV below the conduction-band bottom. It takes more than one electron at once (negative U), and there the charge 0 lies 0.66 eV higher.", "Counting from the valence-band top, the study from r²SCAN's energies, in the same gap, has (+1/−1) at 4.12 eV. Not all of that study's levels are settled.", "At a charge of +1, it has 4 O at 1.94 to 2.09 Å. At a charge of −1, it has 3 O at 1.85 to 1.89 Å, and one O atom has moved 1.3 Å off its site.", "At a charge of −1 the defect has more electrons than its kind usually holds. The extra electrons may be trapped on the host's atoms beside it, and no run shows whether they would be lower if trapped far away.", "HSE06 often makes so wide a gap too narrow, by a few tenths of an eV or, in the widest, by over 2 eV, so levels may lie further from one edge or both than is given, and one just inside the true gap may be missed."], "on_the_method": {"known_error": "This sort of defect wasn't checked systematically, but donors' levels deeper than 0.1 eV were 0.3 eV from measured ones on average, and anion vacancies' 0.5 eV."}}, "run_times": {"this_property": ["Our DFT code, r²SCAN single point (28 atoms, 3×3×3 k-mesh): 9 s on 4 vCPUs (Intel Xeon 6975P-C).", "Our DFT code, HSE06 single point with band energies (28 atoms, 3×3×3 k-mesh, bands at 1 k-point): 2.0 min on 16 vCPUs (Intel Xeon).", "Our DFT code, r²SCAN single point with band energies (28 atoms, 4×4×4 k-mesh, bands at 4 k-points): 30 s on 4 vCPUs (Intel Xeon).", "Our DFT code, r²SCAN DFPT Γ-point phonons, permittivity and Born charges with their ground state (28 atoms, 3×3×3 k-mesh, further k-points of its own for the field's response): 78 s on 16 vCPUs (AMD EPYC).", "pydefect, finite-size charge corrections, 7 runs: 2 to 3 s each on 4 vCPUs (AMD EPYC), summing to 17 s.", "Its runs, timed or not, include those on the perfect crystal, and the semilocal search for the defect's structures."]}}